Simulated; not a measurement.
{"formula": "CdZnTe2", "space_group": "Cm", "property": "Seebeck coefficient against doping and temperature", "of": {"carriers": "holes"}, "method": {"name": "Boltzmann equation at a constant relaxation time, on HSE06's bands with spin–orbit coupling, as our own script fitted them to its levels and r²SCAN's", "program": "The DFT code and BoltzTraP2 26.3.1"}, "notes": ["BoltzTraP2 interpolated the bands from 284 k-points that symmetry leaves distinct, and misses further points near the edges by about 1 meV.", "Each mass is that of one parabolic band with as many holes and the same conductivity or Seebeck coefficient.", "The values without an axis are for grains of all orientations side by side. In so low a symmetry the axes are the conductivity's principal ones, which are found anew at each doping and temperature.", "While one sign of carrier conducts, the coefficient depends on how the relaxation time changes with energy, and not on its length. The second set of values has scattering in proportion to the density of states, which in doped crystals missed measurements by more, nearly always falling short, and sometimes had the wrong sign.", "The highest power factor is sought among the dopings of 10¹⁷ to 10²¹ per cm³ that give the coefficient the carriers' own sign, and leave the Fermi level within 0.5 eV of the gap.", "Doping only moves the Fermi level in the static crystal's bands, which is crude at 10²¹ per cm³. Phonon drag and polarons are left out, and whether the crystal can be so doped or so heated isn't calculated.", "The remaining notes are on the crystal's structure and ground state.", "The gap in r²SCAN+rVV10 is typically 20 to 30% too narrow, by our tests.", "With spin–orbit coupling a gap in r²SCAN+rVV10 is usually too narrow, so it needn't be nearer the real one than the gap without."], "caution": "Some of these results are doubtful; see the notes after them.", "values": {"net_doping_per_cm3": [1e+18, 1e+19, 1e+20, 1e+21], "seebeck_coefficient_microvolt_per_K": {"300 K": [432, 249, 104, 29], "600 K": [550, 354, 175, 56], "900 K": [612, 414, 226, 81]}, "seebeck_coefficient_with_scattering_by_density_of_states_microvolt_per_K": {"300 K": [318, 152, 63, 8], "600 K": [458, 268, 115, 18], "900 K": [530, 335, 158, 30]}, "seebeck_coefficient_by_axis_microvolt_per_K": {"best conducting": {"300 K": [406, 227, 99, 30], "600 K": [536, 342, 170, 59], "900 K": [605, 409, 224, 87]}, "second": {"300 K": [450, 261, 104, 29], "600 K": [554, 358, 175, 54], "900 K": [611, 414, 224, 80]}, "third": {"300 K": [458, 272, 110, 29], "600 K": [564, 367, 181, 56], "900 K": [620, 422, 231, 75]}}, "conductivity_over_relaxation_time_1e18_per_ohm_m_s": {"300 K": [0.058, 0.56, 5.2, 41], "600 K": [0.052, 0.52, 5.0, 40], "900 K": [0.049, 0.48, 4.7, 39]}, "conductivity_over_relaxation_time_by_axis_1e18_per_ohm_m_s": {"best conducting": {"300 K": [0.079, 0.72, 5.7, 44], "600 K": [0.061, 0.59, 5.4, 43], "900 K": [0.054, 0.54, 5.1, 42]}, "second": {"300 K": [0.052, 0.52, 5.2, 41], "600 K": [0.051, 0.51, 5.0, 40], "900 K": [0.048, 0.48, 4.7, 38]}, "third": {"300 K": [0.042, 0.43, 4.7, 39], "600 K": [0.045, 0.45, 4.5, 38], "900 K": [0.044, 0.44, 4.4, 36]}}, "undoped_seebeck_coefficient_microvolt_per_K": {"900 K": -554}, "undoped_seebeck_coefficient_with_scattering_by_density_of_states_microvolt_per_K": {"900 K": -878}, "undoped_seebeck_coefficient_by_axis_microvolt_per_K": {"best conducting": {"900 K": -522}, "second": {"900 K": -568}, "third": {"900 K": -574}}, "undoped_conductivity_over_relaxation_time_1e18_per_ohm_m_s": {"900 K": 0.00021}, "undoped_conductivity_over_relaxation_time_by_axis_1e18_per_ohm_m_s": {"best conducting": {"900 K": 0.00021}, "second": {"900 K": 0.00021}, "third": {"900 K": 0.0002}}, "undoped_carriers_of_each_sign_per_cm3": {"900 K": 810000000000000.0}, "fermi_level_below_the_valence_band_top_eV": {"300 K": [-0.05, 0.01, 0.11, 0.41], "600 K": [-0.18, -0.06, 0.09, 0.4], "900 K": [-0.34, -0.15, 0.05, 0.38]}, "conductivity_mass_in_electron_masses": {"300 K": [0.49, 0.51, 0.55, 0.68], "600 K": [0.54, 0.55, 0.57, 0.7], "900 K": [0.58, 0.58, 0.6, 0.73]}, "seebeck_mass_in_electron_masses": {"300 K": [0.62, 0.67, 0.81, 0.97], "600 K": [0.77, 0.78, 0.83, 0.95], "900 K": [0.83, 0.84, 0.86, 0.94]}, "highest_power_factor_over_relaxation_time_1e10_W_per_m_K2_s": {"300 K": 5.6, "600 K": 16, "900 K": 30}, "doping_at_that_power_factor_per_cm3": {"300 K": 8e+19, "600 K": 2e+20, "900 K": 4e+20}, "seebeck_coefficient_at_that_power_factor_microvolt_per_K": {"300 K": 114, "600 K": 128, "900 K": 132}, "gap_of_these_bands_eV": 1.57}, "structure": {"cell": {"a": 14.74, "b": 4.433, "c": 7.747, "beta": 99.74}, "sites": [["Cd", "2a", 0, 0, 0], ["Cd", "2a", 0.2449, 0, 0.7371], ["Zn", "2a", 0.4938, 0, 0.4858], ["Zn", "2a", 0.7488, 0, 0.2468], ["Te", "2a", 0.1938, 0, 0.0712], ["Te", "2a", 0.4383, 0, 0.7911], ["Te", "2a", 0.6753, 0, 0.5347], ["Te", "2a", 0.9306, 0, 0.3174]], "relaxed_in": "r²SCAN+rVV10", "starting_structure": "a calculated one from the Alexandria database"}, "ground_state": {"method": "r²SCAN+rVV10", "program": "dft", "energy_above_hull_meV_per_atom": 8, "magnetic_order": "none"}, "notes_on_the_results": {"notes": ["The bands are r²SCAN's, corrected by a fit to HSE06's own levels at 37 k-points. Near the edges the fit misses a point that is left out of it by about 1 meV, on average.", "The bands have a gap of 1.57 eV, against a gap of 1.19 eV in r²SCAN with spin–orbit coupling.", "Within 0.3 eV of their top, the valence bands have maxima at Γ (one valley) and at Γ (one valley, 0.05 eV lower).", "The undoped values hang on the gap, and the coefficient above all on the assumption that electrons and holes have the same relaxation time. At 900 K they hold only for a perfect crystal, since a real one's defects can outnumber so few carriers. At 900 K the coefficient can be tens of μV/K off, since the sums count no state over 18 kT from the Fermi level. At 300 and 600 K the gap is too wide for the sums to give them."], "on_the_method": {"known_error": "In our only tests with gaps over 1 eV in r²SCAN, on three oxides and TiCoSb, whose gaps reach 2.2 eV, it fell short of all 14 measured coefficients, typically by a third."}}, "run_times": {"this_property": ["r²SCAN single point, 2 runs (8 atoms): 8 s (36 k-points) and 20 s (160 k-points) on 4 vCPUs (AMD EPYC).", "r²SCAN single point with band energies, 2 runs (8 atoms, 36 k-points): 9 s (bands at 11 k-points) and 29 s (bands at 100 k-points) on 4 vCPUs (AMD EPYC).", "r²SCAN+SOC single point with band energies, 5 runs (8 atoms, 36 k-points): from 12 s (bands at 7 k-points) to 42 s (bands at 104 k-points) on 16 vCPUs (AMD EPYC), summing to 2.2 min.", "Gaussian-process model of a hybrid's correction to the bands, 3 runs: 1 to 2 s each on 4 vCPUs (AMD EPYC), summing to 5 s.", "HSE06+SOC single point with band energies, 2 runs (8 atoms, 16 k-points, light settings): 3.6 min (bands at 18 k-points) and 3.7 min (bands at 12 k-points) on 16 vCPUs (AMD EPYC).", "BoltzTraP2, band interpolation and Boltzmann transport (8 atoms, 16 bands, 284 irreducible k-points): 17 s on 4 vCPUs (AMD EPYC).", "BoltzTraP2, band interpolation and search for valleys (8 atoms, 16 bands, 284 irreducible k-points): 11 s on 4 vCPUs (Intel Xeon).", "Together these used 2.6 vCPU-hours."]}}